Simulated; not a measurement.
{"material": "amorphous Ti₀.₇Be₀.₃O₁.₇ on Si", "family": "amorphous insulators on silicon, germanium and other cubic channels", "design": {"channel": "Si", "host": "Ti", "guest": "Be", "share": 0.3, "nitrogen": 0}, "what": "one periodic stack of amorphous Ti₀.₇Be₀.₃O₁.₇ and Si(001), with two interfaces", "formula": "Be14Ti32O94Si88", "method": "A stack is periodic, with two abrupt interfaces on Si(001), and has no native oxide, interlayer, hydrogen or fixed charge. The insulator has just enough extra anions to take the electrons of the faces' cut bonds. The insulator was melted and quenched between the faces by the learned potential PET-MAD, with every mass set to 25 u, under restraints that keep the channel whole, its back bonds free of anions, the anions apart and the film unpolarised. Then r²SCAN relaxed it for up to about eight steps at one k-point, with the channel's inner planes held, and lined up the two sides by the potentials at their atoms. The insulator's edges are medians over 6 cells of the glass alone, which PET-MAD quenched and r²SCAN relaxed. They are from PBE0 with 1/ε∞ of exact exchange, in one snapshot of PET-MAD's zero-point and 300 K vibrations. The channel's edges are HSE06's at r²SCAN's lattice, with the valence edge raised as spin–orbit coupling raises r²SCAN's. The code is our DFT code, but for the channel's lattice and spin–orbit shift and the glass's ε∞, which are VASP's.", "check_against_measurements": {"summary": "This method failed its check, against internal photoemission from one group on 12 channels and photoemission from seven groups on silicon. Between channels, a change in the insulator's conduction edge over the channel's valence edge was 0.68 eV off (root mean square), where 0.5 was allowed and predicting no change gives 0.70. A change of insulator was 0.69 eV off for electrons, against 0.64, and 0.87 for holes, against 0.92. Without silica, both were about twice as far off as predicting no change. Against internal photoemission, the conduction edges of insulators other than silica lay 0.5 eV too low on silicon, on average, and 0.5 eV too high on germanium. Barriers for holes were 0.7 eV too high on average, and Al₂O₃'s and HfO₂'s on silicon 0.9 to 2.3 eV too high. Nine of the alloy channels weren't compared, SiGe among them. The channel's gap, which the barrier for electrons subtracts, is unchecked, as are the density, the permittivity and the bonds.", "properties": {}}, "caveats": ["The potential feels no long-range field, and it sets where the ions near the interface end up, and so the interface's dipole. Melting eight pairs again in r²SCAN moved their mean barriers by up to 0.7 eV, and the standard errors leave that out.", "A stack has a gap if r²SCAN gives it over 0.3 eV at its one k-point. The others are averaged in, and the mean is unsound if they are the majority.", "By our own rule, a cell is partly crystallised if its cations' strongest Bragg peak is over half a perfect crystal's. Glassy ones have 0.15 to 0.4 of it, and some lie between.", "The hybrid's gaps of these glasses can miss those of real films by about 2 eV either way. Silica's is 9.9 eV against a measured 8.9 (Afanas'ev and Stesmans, 2000)."], "against_photoemission": "This very pair wasn't compared. In the check's TiO₂ on Si, the barrier for holes is 1.13 eV above one group's measured value. This design may miss by another amount.", "this_stack": {"electron_barrier_ev": null, "hole_barrier_ev": null, "r2scan_gap_at_one_k_point_ev": 0.249}, "mean_of_all_stacks": {"electron_barrier_ev": null, "hole_barrier_ev": null, "percent_with_a_gap": 20.0}, "partly_crystallised": false, "strongest_bragg_peak_of_the_cations": 0.169, "mean_atom_of_the_channel_faces": {"bonds_to_insulator_anions": 2.0, "bonds_to_insulator_cations": 0.062, "bonds_along_the_face": 0.0, "share_with_under_four_bonds": 0.0}, "largest_force_left_ev_angstrom": 0.082, "quench_ps": 13.8, "structure_from_learned_potential": {"lattice_angstrom": [[10.88, 0.0, 0.0], [0.0, 10.88, 0.0], [0.0, 0.0, 30.816]], "sites_fractional": [["Si", 0.0165, 0.0251, 0.4432], ["Si", 0.2284, 0.2261, 0.4431], ["Si", 0.0205, 0.525, 0.4388], ["Si", 0.2314, 0.734, 0.4467], ["Si", 0.5252, 0.0132, 0.4443], ["Si", 0.7228, 0.2329, 0.4339], ["Si", 0.5129, 0.5278, 0.4409], ["Si", 0.7283, 0.7243, 0.4431], ["Si", 0.1273, 0.3741, 0.3981], ["Si", 0.3752, 0.1187, 0.4009], ["Si", 0.1243, 0.8768, 0.4011], ["Si", 0.3734, 0.6358, 0.3977], ["Si", 0.6157, 0.3817, 0.3958], ["Si", 0.8756, 0.1252, 0.3959], ["Si", 0.629, 0.8736, 0.3984], ["Si", 0.8725, 0.6262, 0.3972], ["Si", 0.0006, 0.2527, 0.3531], ["Si", 0.25, 0.9975, 0.3549], ["Si", 0.9999, 0.7536, 0.3544], ["Si", 0.2531, 0.5014, 0.3541], ["Si", 0.4943, 0.2479, 0.354], ["Si", 0.7516, 0.9977, 0.353], ["Si", 0.5005, 0.7545, 0.3533], ["Si", 0.7501, 0.4992, 0.3529], ["Si", 0.125, 0.125, 0.3089], ["Si", 0.375, 0.375, 0.3089], ["Si", 0.125, 0.625, 0.3089], ["Si", 0.375, 0.875, 0.3089], ["Si", 0.625, 0.125, 0.3089], ["Si", 0.875, 0.375, 0.3089], ["Si", 0.625, 0.625, 0.3089], ["Si", 0.875, 0.875, 0.3089], ["Si", 0.0, 0.0, 0.2648], ["Si", 0.25, 0.25, 0.2648], ["Si", 0.0, 0.5, 0.2648], ["Si", 0.25, 0.75, 0.2648], ["Si", 0.5, 0.0, 0.2648], ["Si", 0.75, 0.25, 0.2648], ["Si", 0.5, 0.5, 0.2648], ["Si", 0.75, 0.75, 0.2648], ["Si", 0.125, 0.375, 0.2207], ["Si", 0.375, 0.125, 0.2207], ["Si", 0.125, 0.875, 0.2207], ["Si", 0.375, 0.625, 0.2207], ["Si", 0.625, 0.375, 0.2207], ["Si", 0.875, 0.125, 0.2207], ["Si", 0.625, 0.875, 0.2207], ["Si", 0.875, 0.625, 0.2207], ["Si", 0.0, 0.25, 0.1765], ["Si", 0.25, 0.0, 0.1765], ["Si", 0.0, 0.75, 0.1765], ["Si", 0.25, 0.5, 0.1765], ["Si", 0.5, 0.25, 0.1765], ["Si", 0.75, 0.0, 0.1765], ["Si", 0.5, 0.75, 0.1765], ["Si", 0.75, 0.5, 0.1765], ["Si", 0.125, 0.125, 0.1324], ["Si", 0.375, 0.375, 0.1324], ["Si", 0.125, 0.625, 0.1324], ["Si", 0.375, 0.875, 0.1324], ["Si", 0.625, 0.125, 0.1324], ["Si", 0.875, 0.375, 0.1324], ["Si", 0.625, 0.625, 0.1324], ["Si", 0.875, 0.875, 0.1324], ["Si", 0.9986, 0.9985, 0.0858], ["Si", 0.2517, 0.2475, 0.0872], ["Si", 0.0101, 0.49, 0.0894], ["Si", 0.2438, 0.7535, 0.0886], ["Si", 0.5011, 0.9947, 0.0887], ["Si", 0.7546, 0.2465, 0.0883], ["Si", 0.503, 0.4975, 0.0876], ["Si", 0.7514, 0.7466, 0.087], ["Si", 0.128, 0.3657, 0.0404], ["Si", 0.3722, 0.1156, 0.045], ["Si", 0.114, 0.8662, 0.0402], ["Si", 0.3709, 0.6259, 0.0477], ["Si", 0.6252, 0.3642, 0.0442], ["Si", 0.8783, 0.1266, 0.0406], ["Si", 0.6214, 0.8688, 0.0427], ["Si", 0.8815, 0.6107, 0.0481], ["Si", 0.9872, 0.2652, 0.9913], ["Si", 0.2582, 0.9795, 0.9999], ["Si", 0.0135, 0.7049, 0.9978], ["Si", 0.2382, 0.5175, 0.0021], ["Si", 0.5161, 0.2184, 0.0016], ["Si", 0.7269, 0.0175, 0.0015], ["Si", 0.464, 0.7672, 0.0009], ["Si", 0.778, 0.4673, 0.0047], ["O", 0.6151, 0.6472, 0.6363], ["O", 0.1899, 0.9284, 0.6714], ["Be", 0.7998, 0.8487, 0.6045], ["Ti", 0.9222, 0.3068, 0.7523], ["Ti", 0.5155, 0.1198, 0.7622], ["O", 0.8457, 0.3994, 0.7923], ["O", 0.9636, 0.452, 0.5845], ["O", 0.2212, 0.8113, 0.5803], ["O", 0.1688, 0.1731, 0.8497], ["O", 0.8307, 0.2048, 0.5599], ["O", 0.5701, 0.2742, 0.5444], ["O", 0.2398, 0.381, 0.6527], ["Ti", 0.6833, 0.587, 0.6886], ["O", 0.9517, 0.9758, 0.4871], ["O", 0.6605, 0.0788, 0.663], ["O", 0.1789, 0.1983, 0.6992], ["O", 0.7765, 0.2808, 0.4801], ["O", 0.0484, 0.3786, 0.8491], ["O", 0.0266, 0.4122, 0.7216], ["O", 0.0263, 0.8786, 0.8112], ["O", 0.3752, 0.1785, 0.7983], ["O", 0.6344, 0.7507, 0.7157], ["O", 0.049, 0.7339, 0.6505], ["O", 0.9081, 0.876, 0.5741], ["O", 0.2373, 0.6596, 0.7958], ["Ti", 0.706, 0.2531, 0.6752], ["Be", 0.1106, 0.275, 0.8191], ["O", 0.3057, 0.2605, 0.5782], ["O", 0.8344, 0.0335, 0.8047], ["O", 0.0625, 0.196, 0.62], ["Ti", 0.2176, 0.224, 0.6338], ["O", 0.1231, 0.1254, 0.4565], ["Ti", 0.9767, 0.7256, 0.793], ["O", 0.1281, 0.6244, 0.4513], ["O", 0.8428, 0.5318, 0.888], ["O", 0.0507, 0.2197, 0.9463], ["O", 0.9732, 0.0444, 0.8885], ["O", 0.0721, 0.2871, 0.5408], ["Ti", 0.8383, 0.9046, 0.5236], ["O", 0.8789, 0.3704, 0.9833], ["O", 0.4701, 0.8945, 0.8986], ["Ti", 0.4965, 0.5185, 0.849], ["Be", 0.4229, 0.3963, 0.9391], ["O", 0.0409, 0.6855, 0.7372], ["Be", 0.2116, 0.6721, 0.7448], ["O", 0.7215, 0.5556, 0.9667], ["O", 0.4713, 0.5641, 0.7039], ["O", 0.9316, 0.7145, 0.9533], ["Ti", 0.651, 0.6821, 0.7864], ["O", 0.6446, 0.58, 0.8331], ["Be", 0.7017, 0.9805, 0.791], ["O", 0.4952, 0.9465, 0.4902], ["O", 0.4933, 0.4409, 0.8987], ["Ti", 0.4751, 0.6513, 0.6063], ["O", 0.5281, 0.2443, 0.6335], ["Ti", 0.8863, 0.4076, 0.8501], ["O", 0.408, 0.0461, 0.7252], ["Ti", 0.2059, 0.7944, 0.6361], ["O", 0.7845, 0.9479, 0.9609], ["Ti", 0.0554, 0.4506, 0.5353], ["O", 0.8445, 0.6263, 0.6881], ["Ti", 0.2688, 0.0529, 0.8185], ["O", 0.2098, 0.3719, 0.7939], ["O", 0.3658, 0.3489, 0.7324], ["O", 0.9691, 0.4792, 0.4855], ["Ti", 0.9343, 0.7716, 0.6886], ["O", 0.3684, 0.8797, 0.99], ["O", 0.2578, 0.7664, 0.9147], ["O", 0.0146, 0.5964, 0.8265], ["O", 0.8193, 0.2228, 0.7183], ["O", 0.8173, 0.2943, 0.6368], ["Be", 0.3218, 0.8887, 0.8999], ["O", 0.3307, 0.0978, 0.648], ["Ti", 0.171, 0.5202, 0.8254], ["Be", 0.3076, 0.7836, 0.5411], ["O", 0.2037, 0.5498, 0.717], ["O", 0.6192, 0.1324, 0.454], ["O", 0.6852, 0.7694, 0.9107], ["Ti", 0.4531, 0.7268, 0.7086], ["O", 0.4988, 0.0197, 0.5835], ["O", 0.2242, 0.4642, 0.5319], ["Ti", 0.4948, 0.0641, 0.6393], ["O", 0.3579, 0.7094, 0.6475], ["O", 0.6849, 0.834, 0.5744], ["Ti", 0.6655, 0.9182, 0.6903], ["O", 0.8218, 0.2569, 0.8674], ["Ti", 0.9922, 0.004, 0.7748], ["O", 0.4492, 0.7645, 0.5591], ["Be", 0.3538, 0.7716, 0.7859], ["Ti", 0.5299, 0.4235, 0.7376], ["Ti", 0.2482, 0.0452, 0.7079], ["O", 0.2009, 0.0289, 0.9548], ["O", 0.46, 0.6755, 0.8738], ["O", 0.6475, 0.8512, 0.8144], ["O", 0.1769, 0.0232, 0.7672], ["Ti", 0.4675, 0.3242, 0.5865], ["O", 0.7055, 0.0177, 0.5249], ["O", 0.8196, 0.7229, 0.7809], ["Be", 0.5358, 0.7608, 0.91], ["O", 0.7839, 0.7787, 0.4878], ["Be", 0.3498, 0.3277, 0.7862], ["O", 0.4572, 0.4926, 0.5906], ["O", 0.2799, 0.2854, 0.4889], ["O", 0.3058, 0.7804, 0.7334], ["Be", 0.218, 0.2946, 0.5377], ["O", 0.5812, 0.2525, 0.7367], ["O", 0.622, 0.1191, 0.9866], ["O", 0.4644, 0.4211, 0.7984], ["Ti", 0.7983, 0.6456, 0.9259], ["O", 0.4471, 0.2788, 0.9616], ["O", 0.6498, 0.9943, 0.7435], ["Ti", 0.7058, 0.1912, 0.524], ["O", 0.4379, 0.4771, 0.4816], ["O", 0.5925, 0.0779, 0.8153], ["O", 0.8044, 0.8565, 0.6566], ["Be", 0.3206, 0.4264, 0.4974], ["Be", 0.0612, 0.5494, 0.7202], ["O", 0.1302, 0.6136, 0.9857], ["O", 0.4807, 0.6989, 0.9536], ["O", 0.015, 0.198, 0.7835], ["Ti", 0.5396, 0.9383, 0.8452], ["Ti", 0.8288, 0.0919, 0.8626], ["O", 0.3184, 0.4905, 0.957], ["O", 0.623, 0.6223, 0.4559], ["Ti", 0.2141, 0.379, 0.7103], ["O", 0.276, 0.7735, 0.4937], ["O", 0.7009, 0.0007, 0.8833], ["O", 0.3875, 0.9151, 0.8124], ["Ti", 0.3381, 0.631, 0.9141], ["O", 0.2756, 0.5257, 0.8692], ["O", 0.6476, 0.4168, 0.6842], ["Ti", 0.5592, 0.9059, 0.5465], ["O", 0.2454, 0.9871, 0.8755], ["O", 0.9492, 0.9189, 0.7279], ["O", 0.5134, 0.8989, 0.6671], ["Ti", 0.1208, 0.1012, 0.906], ["Be", 0.7255, 0.9065, 0.9197], ["O", 0.6583, 0.5369, 0.751], ["Ti", 0.9385, 0.2862, 0.5944], ["O", 0.4811, 0.7074, 0.775]]}, "structure_after_r2scan": {"lattice_angstrom": [[10.88, 0.0, 0.0], [0.0, 10.88, 0.0], [0.0, 0.0, 30.816]], "sites_fractional": [["Si", 0.0189, 0.0285, 0.4423], ["Si", 0.2287, 0.2298, 0.4425], ["Si", 0.0209, 0.5248, 0.4368], ["Si", 0.2266, 0.736, 0.4452], ["Si", 0.524, 0.0181, 0.4452], ["Si", 0.7244, 0.2344, 0.4352], ["Si", 0.5129, 0.5291, 0.4403], ["Si", 0.7262, 0.7248, 0.4409], ["Si", 0.1281, 0.3752, 0.3972], ["Si", 0.3758, 0.1221, 0.4011], ["Si", 0.1226, 0.8787, 0.4004], ["Si", 0.3721, 0.637, 0.3981], ["Si", 0.6161, 0.3816, 0.3967], ["Si", 0.8751, 0.1272, 0.3966], ["Si", 0.6256, 0.8763, 0.3991], ["Si", 0.8721, 0.6268, 0.3964], ["Si", 0.0006, 0.2525, 0.3527], ["Si", 0.2509, 0.9987, 0.3547], ["Si", 0.9999, 0.7539, 0.3537], ["Si", 0.254, 0.5026, 0.3536], ["Si", 0.4962, 0.2485, 0.3538], ["Si", 0.7513, 0.9984, 0.3533], ["Si", 0.4998, 0.7545, 0.3532], ["Si", 0.7496, 0.4985, 0.3527], ["Si", 0.125, 0.125, 0.3089], ["Si", 0.375, 0.375, 0.3089], ["Si", 0.125, 0.625, 0.3089], ["Si", 0.375, 0.875, 0.3089], ["Si", 0.625, 0.125, 0.3089], ["Si", 0.875, 0.375, 0.3089], ["Si", 0.625, 0.625, 0.3089], ["Si", 0.875, 0.875, 0.3089], ["Si", 0.0, 0.0, 0.2648], ["Si", 0.25, 0.25, 0.2648], ["Si", 0.0, 0.5, 0.2648], ["Si", 0.25, 0.75, 0.2648], ["Si", 0.5, 0.0, 0.2648], ["Si", 0.75, 0.25, 0.2648], ["Si", 0.5, 0.5, 0.2648], ["Si", 0.75, 0.75, 0.2648], ["Si", 0.125, 0.375, 0.2207], ["Si", 0.375, 0.125, 0.2207], ["Si", 0.125, 0.875, 0.2207], ["Si", 0.375, 0.625, 0.2207], ["Si", 0.625, 0.375, 0.2207], ["Si", 0.875, 0.125, 0.2207], ["Si", 0.625, 0.875, 0.2207], ["Si", 0.875, 0.625, 0.2207], ["Si", 0.0, 0.25, 0.1765], ["Si", 0.25, 0.0, 0.1765], ["Si", 0.0, 0.75, 0.1765], ["Si", 0.25, 0.5, 0.1765], ["Si", 0.5, 0.25, 0.1765], ["Si", 0.75, 0.0, 0.1765], ["Si", 0.5, 0.75, 0.1765], ["Si", 0.75, 0.5, 0.1765], ["Si", 0.125, 0.125, 0.1324], ["Si", 0.375, 0.375, 0.1324], ["Si", 0.125, 0.625, 0.1324], ["Si", 0.375, 0.875, 0.1324], ["Si", 0.625, 0.125, 0.1324], ["Si", 0.875, 0.375, 0.1324], ["Si", 0.625, 0.625, 0.1324], ["Si", 0.875, 0.875, 0.1324], ["Si", 0.9982, 0.0, 0.086], ["Si", 0.2513, 0.2491, 0.0874], ["Si", 0.0092, 0.4918, 0.0891], ["Si", 0.2438, 0.7539, 0.0886], ["Si", 0.4999, 0.9963, 0.0886], ["Si", 0.754, 0.2491, 0.088], ["Si", 0.5029, 0.4989, 0.0876], ["Si", 0.751, 0.7478, 0.0872], ["Si", 0.1314, 0.3707, 0.04], ["Si", 0.3731, 0.1206, 0.0447], ["Si", 0.1146, 0.869, 0.0403], ["Si", 0.3736, 0.6297, 0.0472], ["Si", 0.6261, 0.369, 0.0434], ["Si", 0.8798, 0.1303, 0.0407], ["Si", 0.6245, 0.8733, 0.0426], ["Si", 0.8815, 0.6139, 0.0476], ["Si", 0.99, 0.2706, 0.9926], ["Si", 0.2596, 0.9829, 0.0009], ["Si", 0.0158, 0.7085, 0.9986], ["Si", 0.2404, 0.5243, 0.0015], ["Si", 0.517, 0.2234, 0.0014], ["Si", 0.7279, 0.0244, 0.0018], ["Si", 0.4662, 0.7752, 0.0018], ["Si", 0.7809, 0.4702, 0.0039], ["O", 0.6373, 0.6531, 0.6414], ["O", 0.2029, 0.9412, 0.6717], ["Be", 0.7785, 0.8309, 0.6048], ["Ti", 0.9327, 0.3281, 0.7518], ["Ti", 0.5275, 0.133, 0.7612], ["O", 0.8569, 0.4176, 0.793], ["O", 0.9579, 0.4533, 0.5811], ["O", 0.2228, 0.8276, 0.5811], ["O", 0.1741, 0.1857, 0.8474], ["O", 0.8393, 0.1923, 0.5589], ["O", 0.5819, 0.2767, 0.5479], ["O", 0.244, 0.4017, 0.6511], ["Ti", 0.7041, 0.6014, 0.6915], ["O", 0.9582, 0.9791, 0.4876], ["O", 0.6672, 0.0937, 0.6647], ["O", 0.1891, 0.2182, 0.6979], ["O", 0.7769, 0.2797, 0.4824], ["O", 0.0621, 0.3973, 0.8473], ["O", 0.0382, 0.434, 0.7217], ["O", 0.0425, 0.9014, 0.8097], ["O", 0.3833, 0.1923, 0.7955], ["O", 0.6555, 0.7646, 0.718], ["O", 0.0675, 0.745, 0.6516], ["O", 0.8825, 0.8484, 0.5721], ["O", 0.2572, 0.6743, 0.7936], ["Ti", 0.7143, 0.268, 0.6749], ["Be", 0.121, 0.2923, 0.8175], ["O", 0.3161, 0.284, 0.5779], ["O", 0.8451, 0.0482, 0.8049], ["O", 0.068, 0.2091, 0.6206], ["Ti", 0.2238, 0.2437, 0.632], ["O", 0.1243, 0.129, 0.4565], ["Ti", 0.9931, 0.7452, 0.7939], ["O", 0.1256, 0.6245, 0.4519], ["O", 0.8557, 0.5453, 0.8855], ["O", 0.0556, 0.2263, 0.9466], ["O", 0.9855, 0.0488, 0.8884], ["O", 0.0775, 0.2912, 0.5405], ["Ti", 0.8422, 0.9016, 0.5204], ["O", 0.8817, 0.374, 0.9821], ["O", 0.4798, 0.9057, 0.8984], ["Ti", 0.4997, 0.5277, 0.8503], ["Be", 0.4259, 0.4039, 0.9392], ["O", 0.0562, 0.706, 0.7382], ["Be", 0.2265, 0.69, 0.7431], ["O", 0.727, 0.5561, 0.9641], ["O", 0.484, 0.5811, 0.7049], ["O", 0.9342, 0.7227, 0.9536], ["Ti", 0.6639, 0.6964, 0.7886], ["O", 0.6484, 0.5944, 0.8343], ["Be", 0.7106, 0.9975, 0.7923], ["O", 0.4878, 0.962, 0.4929], ["O", 0.5008, 0.4473, 0.8992], ["Ti", 0.5107, 0.6794, 0.6024], ["O", 0.5291, 0.2604, 0.6359], ["Ti", 0.8981, 0.4165, 0.8508], ["O", 0.4243, 0.0765, 0.717], ["Ti", 0.2254, 0.8057, 0.6365], ["O", 0.7899, 0.9593, 0.9608], ["Ti", 0.0543, 0.4545, 0.5327], ["O", 0.8682, 0.6388, 0.6907], ["Ti", 0.2759, 0.0711, 0.8182], ["O", 0.2208, 0.3867, 0.7916], ["O", 0.3767, 0.3673, 0.7303], ["O", 0.9671, 0.4751, 0.4833], ["Ti", 0.9485, 0.7881, 0.6873], ["O", 0.3708, 0.8862, 0.9889], ["O", 0.2656, 0.7802, 0.9127], ["O", 0.0398, 0.6234, 0.8288], ["O", 0.8314, 0.2434, 0.7175], ["O", 0.8185, 0.3005, 0.6337], ["Be", 0.3323, 0.9036, 0.9003], ["O", 0.3296, 0.1123, 0.6438], ["Ti", 0.188, 0.5374, 0.8236], ["Be", 0.3007, 0.7937, 0.5394], ["O", 0.2146, 0.571, 0.7139], ["O", 0.6251, 0.1309, 0.4574], ["O", 0.6927, 0.7795, 0.9108], ["Ti", 0.4724, 0.7441, 0.7084], ["O", 0.5041, 0.028, 0.5886], ["O", 0.223, 0.4703, 0.53], ["Ti", 0.497, 0.0806, 0.6438], ["O", 0.3851, 0.7286, 0.6426], ["O", 0.6463, 0.8104, 0.5838], ["Ti", 0.6806, 0.9327, 0.6911], ["O", 0.8368, 0.2658, 0.8678], ["Ti", 0.0009, 0.0233, 0.7733], ["O", 0.4401, 0.7781, 0.5546], ["Be", 0.3689, 0.7903, 0.7842], ["Ti", 0.5403, 0.4402, 0.7377], ["Ti", 0.258, 0.0643, 0.7061], ["O", 0.2024, 0.032, 0.9549], ["O", 0.4702, 0.686, 0.875], ["O", 0.6564, 0.8677, 0.8149], ["O", 0.1884, 0.0414, 0.7646], ["Ti", 0.4801, 0.3444, 0.5872], ["O", 0.7041, 0.0044, 0.5296], ["O", 0.834, 0.7343, 0.7856], ["Be", 0.5447, 0.7717, 0.9104], ["O", 0.7817, 0.7799, 0.4862], ["Be", 0.36, 0.3423, 0.7837], ["O", 0.4888, 0.5151, 0.5893], ["O", 0.2817, 0.2904, 0.4882], ["O", 0.3218, 0.7967, 0.7312], ["Be", 0.2238, 0.3079, 0.5371], ["O", 0.5932, 0.2677, 0.7393], ["O", 0.6215, 0.1232, 0.9857], ["O", 0.4725, 0.4347, 0.7979], ["Ti", 0.8037, 0.6533, 0.9257], ["O", 0.4473, 0.2851, 0.9612], ["O", 0.66, 0.0091, 0.7445], ["Ti", 0.7084, 0.1849, 0.5246], ["O", 0.4404, 0.4809, 0.4822], ["O", 0.6011, 0.0938, 0.8154], ["O", 0.8104, 0.862, 0.6553], ["Be", 0.3202, 0.4321, 0.4953], ["Be", 0.0712, 0.5721, 0.7181], ["O", 0.1325, 0.6193, 0.9842], ["O", 0.4859, 0.7097, 0.9536], ["O", 0.0243, 0.216, 0.7818], ["Ti", 0.5476, 0.9544, 0.8454], ["Ti", 0.8422, 0.1004, 0.8637], ["O", 0.3212, 0.4996, 0.9556], ["O", 0.623, 0.6234, 0.4556], ["Ti", 0.2235, 0.3993, 0.7089], ["O", 0.2644, 0.7812, 0.4927], ["O", 0.7119, 0.0112, 0.8829], ["O", 0.3984, 0.9307, 0.8104], ["Ti", 0.3465, 0.6451, 0.915], ["O", 0.2959, 0.5383, 0.8667], ["O", 0.6613, 0.4306, 0.6865], ["Ti", 0.5486, 0.915, 0.5478], ["O", 0.2636, 0.0078, 0.8759], ["O", 0.9537, 0.9354, 0.7271], ["O", 0.5279, 0.9086, 0.6703], ["Ti", 0.1297, 0.1121, 0.9076], ["Be", 0.7333, 0.9162, 0.9197], ["O", 0.6683, 0.5514, 0.7529], ["Ti", 0.9428, 0.2875, 0.5913], ["O", 0.4961, 0.7284, 0.7739]]}, "definitions": "The barrier for holes is the channel's valence edge less the insulator's, and that for electrons is the insulator's conduction edge less the channel's. By our own rule, the glass's valence edge passes over one filled level for every 20 anions, which in oxides usually puts it 0.2 to 0.7 eV under the highest, and with nitrogen can put it further. Its conduction edge passes over up to as many empty levels that are spread over fewer than ten atoms.", "notes_on_the_results": {"why_null": "Most of this design's stacks have no gap, so charge can cross their interfaces and pin the line-up. The mean barriers are left null, as are those of each stack with no gap."}, "run_times": ["r²SCAN and HSE06 on the channel's crystal in our DFT code (8 atoms): 26 s on 16 vCPUs (Intel Xeon).", "melt, quench and vibrations of the glass with PET-MAD, 6 runs (108 atoms): 2,177 to 2,855 s each on 4 vCPUs (AMD EPYC).", "r²SCAN relaxation of the glass in our DFT code, 6 runs (108 atoms): 207 to 494 s each on 16 vCPUs (Intel Xeon).", "levels of the glass in our DFT code, once with HSE06 and twice with dielectric-dependent PBE0, 6 runs (108 atoms): 280 to 681 s each on 16 vCPUs (AMD EPYC, Intel Xeon).", "melt and quench of the insulator on the channel with PET-MAD, 10 runs (228 atoms): 713 to 1,749 s each on 16 vCPUs (AMD EPYC, Intel Xeon).", "r²SCAN relaxation of the stack in our DFT code, 10 runs (228 atoms): 120 to 302 s each on 16 vCPUs (AMD EPYC, Intel Xeon)."]}